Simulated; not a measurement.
{"formula": "Rb4Ge(P2S6)2", "space_group": "C2/c", "property": "spin–orbit splittings at the band edges", "method": {"name": "r²SCAN with spin–orbit coupling", "program": "dft", "known_error": "In our tests on 11 semiconductors with no atom heavier than tellurium, r²SCAN's split-off energies were typically 5% under the measured ones (in Carrier and Wei, arXiv:cond-mat/0403409), while its gaps are usually too narrow, and its spin splittings have had only one test against measurement (Sakano et al., arXiv:1205.3005)."}, "notes": ["The bands, and so the gap, were made self-consistent with spin–orbit coupling, with no atom moved.", "The crystal has an inversion, which with time reversal keeps every level twofold, so no band's spins are split.", "Coordinates of k are in the reciprocal axes of the conventional cell.", "The remaining notes are on the crystal's structure and ground state.", "The gap in r²SCAN+rVV10 is typically 20 to 30% too narrow, by our tests."], "structure": {"cell": {"a": 12.175, "b": 7.989, "c": 23.532, "beta": 100.16}, "sites": [["Rb", "8f", 0.0913, 0.0756, 0.1874], ["Rb", "8f", 0.1873, 0.4783, 0.5479], ["Ge", "4e", 0, 0.5268, 0.25], ["P", "8f", 0.0913, 0.2959, 0.8726], ["P", "8f", 0.1483, 0.4357, 0.3843], ["S", "8f", 0.0442, 0.2997, 0.4204], ["S", "8f", 0.0693, 0.3414, 0.6809], ["S", "8f", 0.0705, 0.2141, 0.9484], ["S", "8f", 0.1425, 0.3686, 0.2936], ["S", "8f", 0.1843, 0.1656, 0.8267], ["S", "8f", 0.1938, 0.0624, 0.5779]], "relaxed_in": "r²SCAN+rVV10", "starting_structure": "a measured one from the Crystallography Open Database"}, "values": {"r²SCAN_gap_without_the_coupling_eV": 2.45, "r²SCAN_gap_with_the_coupling_eV": 2.45, "valence_top_at": "near k = (0.42, 0, −0.58)", "conduction_bottom_at": "near k = (0, 0.17, 0)", "valence_spin_splitting_meV": 0, "valence_spin_splitting_coefficient_α_eV_Å": 0, "conduction_spin_splitting_meV": 0, "conduction_spin_splitting_coefficient_α_eV_Å": 0}, "measured": ["Measured on Rb4GeP4S12 (monoclinic): band gap 3.0 eV."], "ground_state": {"method": "r²SCAN+rVV10", "program": "dft", "energy_above_hull_meV_per_atom": 0, "magnetic_order": "none"}, "notes_on_the_results": {"notes": ["Without the coupling, neither edge is a threefold level that lies clear of the other bands, so no split-off energy is given."]}, "run_times": {"this_property": ["r²SCAN single point, 2 runs (42 atoms): 6 s (12 k-points) and 11 s (36 k-points) on 16 vCPUs (AMD EPYC).", "r²SCAN single point with band energies, 2 runs (42 atoms, 12 k-points): 16 s (bands at 15 k-points) and 19 s (bands at 37 k-points) on 16 vCPUs (AMD EPYC).", "r²SCAN+SOC single point with band energies (42 atoms, 12 k-points, with a search for the band edges over many further k-points): 44 s on 16 vCPUs (AMD EPYC).", "Together these used 26 vCPU-minutes."]}}